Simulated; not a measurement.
{"formula": "V4Ru5Pd", "space_group": "P4/mmm", "property": "magnetocrystalline anisotropy and orbital moments", "method": {"name": "r²SCAN with spin–orbit coupling, in the projected form, by second variation, summed by tetrahedra", "program": "dft", "known_error": "On 20 ferromagnetic metals in our tests, given their measured structures and orders, it had the measured easy direction for 16 and the anisotropy constant within a factor of two for 10, but another order can reverse its sign. r²SCAN has no unique form for spins that can tilt. On 60 random magnets with small cells, in the DFT code but with smearing, older PAW data and coarser k-meshes, the spin–orbit part in its multicollinear form, which we trust less, differed from the projected form's by a median of 21%, and had the other sign for 6. In the projected form, second variation came within 10% of self-consistent runs for 56 of the 58 of those that had both."}, "notes": ["The anisotropy is for 0 K, and includes the dipolar energy. We haven't tested the orbital moments against measurements.", "An element's sites are numbered as they come in the structure."], "caution": "Some of these results are doubtful; see the notes after them.", "values": {"anisotropy_constant_MJ_per_m3": 0.0022, "anisotropy_energy_meV_per_magnetic_atom": 0.001, "easy_axis": "c", "direction_is_clear_of_the_k_point_error": false, "spin_magnetisation_T": 0.08, "orbital_moments_μB": {"spins along c": {"V1": 0.002, "V2": -0.002, "Ru1": 0.006, "Ru2": 0.008, "Ru3": 0.004, "Pd": 0.006}, "spins along a": {"V1": 0.0, "V2": -0.002, "Ru1": 0.006, "Ru2": 0.007, "Ru3": 0.004, "Pd": 0.006}}}, "structure": {"cell": {"a": 2.989, "c": 15.305}, "sites": [["V", "2g", 0, 0, 0.0993], ["V", "2g", 0, 0, 0.2997], ["Ru", "1c", 0.5, 0.5, 0], ["Ru", "2h", 0.5, 0.5, 0.1946], ["Ru", "2h", 0.5, 0.5, 0.3792], ["Pd", "1b", 0, 0, 0.5]], "relaxed_in": "r²SCAN", "starting_structure": "a calculated one from the Alexandria database"}, "ground_state": {"method": "r²SCAN", "program": "dft", "energy_above_hull_meV_per_atom": 67, "magnetic_order": "ferromagnetic", "kind_of_order_is_decided_in_this_method": false}, "notes_on_the_results": {"notes": ["Spin–orbit coupling is added to the collinear state by second variation. In r²SCAN the spin moments within atomic spheres are V1 0.56, V2 0.13, Ru1 −0.04, Ru2 −0.12, Ru3 −0.10, Pd −0.05 μB.", "The easy axis comes out as c. Spins at right angles to it, along a, cost 0.0010 meV per magnetic atom more, so K = 0.0022 MJ/m³, to within about 0.0062 from the k-points and how they are summed. K is too near its error, so which direction is easier isn't settled.", "In meV per magnetic atom, the energy along a less that along c is made of +0.0075 from spin–orbit coupling in second variation with smearing, −0.0041 from removing the smearing and −0.0025 from the dipolar fields between the atoms (without a sample's shape). Half the change in each element's spin–orbit energy is V −0.0161, Ru +0.0304, Pd −0.0070. That splits what two elements cause together equally between them, and would add up to the first part if second order were exact. The shares leave out what removing the smearing adds, so they are at best a rough guide to which element causes the anisotropy.", "Orbital moments are means over a site's atoms, projected on orthogonalised (Löwdin) atomic orbitals, in second variation, and positive where parallel to the atom's spin.", "The anisotropy field 2|K|/M would be 0.068 T and the hardness 0.64, but no field, magnetic hardness or energy product is given as a value, since K's sign isn't settled.", "The elements' parts nearly cancel, so second variation may be far off a self-consistent result.", "The dipolar part is summed over the spin density of the run without spin–orbit coupling. It leaves out each atom's field on itself, taking an atom to be all the points that lie nearest to it. With touching spheres as the atoms, it would be −0.0024 meV per magnetic atom, in place of −0.0025.", "In its projected form, r²SCAN sees the spin density only along the direction that is being tested, so a tilt of the spins away from that direction has no exchange field.", "The finest k-mesh has 4,056 points. The directions' energies are summed on it by tetrahedra, which have no smearing but converge more slowly with the k-mesh. The density, the spin and orbital moments and the elements' shares have a Gaussian smearing of 0.1 eV. The PAW data and the cutoff, of 495 eV, are the defaults of the DFT code.", "The remaining notes are on the crystal's structure and ground state.", "The magnetic order is undecided, since the lowest states are too close to rank with confidence. DFT often gives a metal weak moments that the real one lacks, so this one's may not be real."]}, "run_times": {"this_property": ["r²SCAN single point (10 atoms, 507 k-points, spin-polarised): 58 s on 4 vCPUs (Intel Xeon).", "NumPy and SciPy, dipolar sum over the spin density: 10 s on 4 vCPUs (Intel Xeon).", "r²SCAN single point with force-theorem magnetic anisotropy, continued from the converged state (10 atoms, 507 k-points, 4,056-point k-mesh for the non-self-consistent bands, spin-polarised): 10 min on 4 vCPUs (Intel Xeon).", "Together these used 45 vCPU-minutes."]}}